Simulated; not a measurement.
{"formula": "Y2Co3Al9", "space_group": "Cmcm", "property": "plasma frequency and Fermi velocity", "method": {"name": "r²SCAN", "program": "The DFT code and BoltzTraP2 26.3.1", "known_error": "In our tests on 28 metals, its plasma frequencies missed the measured ones by 13% in the median and were mostly too high, most of all in the magnets Fe and FeSn, at 1.7 and 2.6 times the measured."}, "notes": ["BoltzTraP2 interpolated the bands from 596 irreducible k-points. The sums over the Fermi surface are at 300 K, without spin–orbit coupling. The plasma frequency is Drude's, unscreened. All electrons are taken to have one mean free path λ, which isn't calculated. Correlations that make electrons heavier are left out."], "values": {"plasma_frequency_eV": 2.82, "rms_fermi_velocity_1e5_m_per_s": 3.41, "resistivity_times_mean_free_path_1e-16_ohm_m2": 22.5, "lowest_plasma_frequency_eV": 1.96, "highest_plasma_frequency_eV": 3.28, "resistivity_times_mean_free_path_along_best_axis_1e-16_ohm_m2": 16.8, "resistivity_times_mean_free_path_along_worst_axis_1e-16_ohm_m2": 44.2}, "structure": {"cell": {"a": 12.646, "b": 7.432, "c": 9.242}, "sites": [["Y", "8g", 0.1597, 0.1676, 0.25], ["Co", "4a", 0, 0, 0], ["Co", "8e", 0.329, 0, 0], ["Al", "4c", 0, 0.8736, 0.25], ["Al", "8f", 0, 0.3321, 0.0374], ["Al", "8g", 0.1073, 0.5538, 0.25], ["Al", "16h", 0.1688, 0.1667, 0.571]], "relaxed_in": "r²SCAN", "starting_structure": "a measured one from the Crystallography Open Database"}, "ground_state": {"method": "r²SCAN", "program": "dft", "energy_above_hull_meV_per_atom": 0, "magnetic_order": "none"}, "notes_on_the_results": {"notes": ["The plasma frequency is 3.28 eV along a, 3.03 along b and 1.96 along c, with a root mean square of 2.82.", "The resistivity times λ is 16.8 × 10⁻¹⁶ Ω m² along a, 19.5 along b and 44.2 along c, with a harmonic mean of 22.5."]}, "run_times": {"this_property": ["r²SCAN single point with band energies, 7 runs (28 atoms, 128 k-points): from 14 s (bands at 40 k-points) to 73 s (bands at 320 k-points) on 16 vCPUs, summing to 4.5 min.", "BoltzTraP2, band interpolation and Boltzmann transport, 4 runs (28 atoms, 8 bands): from 3 s (40 irreducible k-points) to 6 s (596 irreducible k-points) on 4 vCPUs (Intel Xeon), summing to 15 s.", "Together these used 73 vCPU-minutes."]}}